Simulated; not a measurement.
{"reaction": "Si(NHEt)(OMe)3 → Si(OMe)3 + NHEt", "what": "Loss of NHEt from (ethylamino)trimethoxysilane as a radical, in the gas", "ligands": {"NHEt": "ethylamido", "OMe": "methoxo"}, "about": "Each species is calculated as one uncharged molecule in vacuum, in its lowest form found, whatever its form in a real solid, liquid or vapour. Molecules are chosen to fill series, and some have never been made.", "series": ["Loss of X from Si(OMe)3X as a radical, in the gas", "Loss of NHEt from Si(NHEt)Z3 as a radical, in the gas"], "method": {"program": "The DFT code, in Gaussian basis sets, with all electrons and scalar relativity (X2C).", "structures": "Shapes, conformers and spins were searched with the learned potential OrbMol-v2. The lowest few of each spin were then relaxed in PBE0-D3(BJ), which also gave the harmonic vibrations. That used x2c-TZVPPall on C and H, and the energies' basis on other atoms.", "energies": "Single points on those structures, each with a search for lower electronic states, in x2c-TZVPPall (quadruple zeta from K on) with added diffuse functions, and with no counterpoise correction. Open shells are unrestricted, and so is a singlet where that lowers it. Each species has the spin that is lowest in ωB97M-V, which is the main method. ωB97M(2) is a double hybrid.", "CCSD(T)": "On restricted Hartree–Fock orbitals, in x2c-TZVPPall, plus MP2's change on going to x2c-QZVPPall with added diffuse functions. Hf to Hg instead have cc-pwCVTZ-PP and cc-pwCVQZ-PP, with core potentials. The valence is correlated, with any shells just under it, and the rest is frozen. It isn't extrapolated to a complete basis.", "thermal_terms": "An ideal gas at 1 bar, of rigid rotors with PBE0-D3(BJ)'s unscaled harmonic vibrations. The entropy of modes under about 100 cm⁻¹ is damped by Grimme's formula. Only one conformer counts, so entropies and free energies of floppy molecules are rough. All the methods share these terms, and the spin–orbit shift.", "charges_and_bond_orders": "Intrinsic charges and spin populations come from the DFT code's own form of intrinsic atomic orbitals, and bond orders are Wiberg–Mayer indices in similar orbitals.", "spin_orbit_coupling": "Only degenerate radicals' first-order lowering is counted, from their PBE0 orbitals, or for a free atom from the DFT code's built-in PBE atom."}, "check_against_measurements": "This reaction counts as unchecked, as the check had too few cases like it. On 36 measured main-group bond enthalpies (nearly all to H, halogens or alkyls, and none of them to Ga or In), ωB97M-V is off by a mean of 10 kJ/mol (3.1%), and passes the marks that were set beforehand.", "check_of_the_search": "Of 139 random reactions that were searched again, with 2.5 times the effort and other random starts, 0 of 263 species and 2 of 32 saddles came out over 4 kJ/mol lower. The largest fall in a barrier was 41 kJ/mol (13%). The reaction enthalpies moved by a mean of 0.1 kJ/mol (0.04%). That leaves out 1 whose repeat hadn't ended.", "products_less_reactants": {"enthalpy_at_298_K_kJ_per_mol": {"ωB97M-V": 461.9, "PBE0-D3(BJ)": 433.7, "r²SCAN-D4": 419.4, "ωB97M(2)": 459.7, "CCSD(T)": 458.2}, "agreement": "The 5 values agree on its sign. They span 42 kJ/mol, or 9% of ωB97M-V's.", "its_parts_kJ_per_mol": {"ωB97M-V electronic energy": 477.2, "spin–orbit shift": 0.0, "PBE0-D3(BJ) zero-point energy": -17.7, "heating to 298 K": 2.4}, "PBE0-D3(BJ)_entropy_at_298_K_J_per_mol_K": 190, "ωB97M-V_Gibbs_energy_at_1_bar_kJ_per_mol": {"298 K": 405, "500 K": 365, "700 K": 326}, "D3(BJ)_dispersion's_part_of_PBE0's_value_kJ_per_mol": 15.5}, "the_broken_bond_in_PBE0-D3(BJ)": {"ligand": "NHEt", "distances_Å": {"Si–N": 1.695}, "bond_order": 0.86, "relaxed_force_constant_N_per_m": 455, "ligand's_intrinsic_charge_e": -0.36, "ligand's_Bader_charge_e": -0.77, "electronic_energy_to_part_the_unrelaxed_fragments_kJ_per_mol": 463, "their_relaxation_afterwards_kJ_per_mol": {"the rest": -5, "the ligand": -10}}, "ceilings_on_the_rate": {"method": "A rough ceiling, as no path was searched: the equilibrium constant, times the rate at which the two products would rejoin if every collision of hard spheres 5 Å across did so, and at most kT/h. A barrier to rejoining, a change of spin or the need to line up makes the real rate lower, perhaps by powers of ten. It's the forward rate alone, in the high-pressure limit, so a small molecule at a reactor's pressure can be far slower, and a surface far faster. The rates aren't checked against measurements, and an error of 10 kJ/mol changes one 8-fold at 300 °C. The methods share their entropies, whose error can be tenfold too, and isn't in the spread.", "200 °C": {"log10_of_the_rate_per_s": {"ωB97M-V": -31.1, "PBE0-D3(BJ)": -28.0, "r²SCAN-D4": -26.4, "ωB97M(2)": -30.9, "CCSD(T)": -30.7}, "spread_across_methods_in_powers_of_ten": 4.7, "in_ωB97M-V": {"set_by": "the products' parting", "ΔH_kJ_per_mol": 461, "log10_of_the_prefactor_of_exp(−ΔH/RT)_per_s": 19.8}}, "300 °C": {"log10_of_the_rate_per_s": {"ωB97M-V": -22.2, "PBE0-D3(BJ)": -19.6, "r²SCAN-D4": -18.3, "ωB97M(2)": -22.0, "CCSD(T)": -21.9}, "spread_across_methods_in_powers_of_ten": 3.9, "in_ωB97M-V": {"set_by": "the products' parting", "ΔH_kJ_per_mol": 460, "log10_of_the_prefactor_of_exp(−ΔH/RT)_per_s": 19.7}}, "400 °C": {"log10_of_the_rate_per_s": {"ωB97M-V": -15.9, "PBE0-D3(BJ)": -13.7, "r²SCAN-D4": -12.6, "ωB97M(2)": -15.8, "CCSD(T)": -15.7}, "spread_across_methods_in_powers_of_ten": 3.3, "in_ωB97M-V": {"set_by": "the products' parting", "ΔH_kJ_per_mol": 459, "log10_of_the_prefactor_of_exp(−ΔH/RT)_per_s": 19.7}}}, "species": [{"species": "Si(NHEt)(OMe)3", "name": "(ethylamino)trimethoxysilane", "formula": "C5H15NO3Si", "spin": "singlet", "starts_relaxed": {"by the learned potential": 40, "by DFT, until clearly higher": 3}, "in_PBE0-D3(BJ)": {"bonds_to_the_centre": [{"ligand": "NHEt", "count": 1, "distances_Å": {"Si–N": 1.695}, "bond_order": 0.86, "relaxed_force_constant_N_per_m": 455, "ligand's_intrinsic_charge_e": -0.36}, {"ligand": "OMe", "count": 3, "distances_Å": {"Si–O": 1.627}, "bond_order": 0.77, "relaxed_force_constant_N_per_m": 490, "ligand's_intrinsic_charge_e": -0.46}], "angles_degrees": {"N–Si–O": [107, 108, 117], "O–Si–O": [105, 106, 115]}, "centre's_charge_e": {"intrinsic": 1.75, "Bader": 3.24}, "dipole_moment_D": 1.06, "highest_filled_level_eV": -6.85, "orbital_gap_eV": 6.64, "zero_point_energy_kJ_per_mol": 557.5, "entropy_at_298_K_J_per_mol_K": 513, "strongest_harmonic_infrared_bands_[cm⁻¹,km/mol]": [[843, 127], [1150, 585], [1218, 288], [3019, 131], [3118, 127]], "atoms_Å": "Si 0.000 0.000 0.000; C -0.176 -2.764 -2.376; C 0.635 -2.481 -1.123; N 0.931 -1.077 -0.920; H 0.353 -2.421 -3.269; H -0.367 -3.834 -2.489; H -1.137 -2.246 -2.336; H 0.093 -2.836 -0.244; H 1.570 -3.051 -1.152; H 1.573 -0.691 -1.592; C -1.314 -0.359 2.316; O -0.295 -0.739 1.419; H -2.285 -0.316 1.818; H -1.107 0.620 2.759; H -1.355 -1.100 3.115; C -1.648 1.097 -1.804; O -1.468 0.402 -0.595; H -2.718 1.190 -1.992; H -1.211 2.099 -1.754; H -1.195 0.560 -2.645; C 2.096 1.514 0.722; O 0.826 1.405 0.123; H 2.074 1.183 1.765; H 2.845 0.919 0.190; H 2.399 2.561 0.694"}}, {"species": "Si(OMe)3", "name": "trimethoxosilicon", "formula": "C3H9O3Si", "spin": "doublet", "⟨S²⟩_in_ωB97M-V": 0.751, "starts_relaxed": {"by the learned potential": 32, "by DFT, until clearly higher": 2}, "in_PBE0-D3(BJ)": {"bonds_to_the_centre": [{"ligand": "OMe", "count": 3, "distances_Å": {"Si–O": 1.635}, "bond_order": 0.82, "relaxed_force_constant_N_per_m": 456, "ligand's_intrinsic_charge_e": -0.45}], "angles_degrees": {"O–Si–O": [108]}, "centre's_charge_e": {"intrinsic": 1.34, "Bader": 2.45}, "centre's_intrinsic_spin_population": 0.73, "dipole_moment_D": 0.55, "highest_filled_level_eV": -5.62, "orbital_gap_eV": 3.81, "zero_point_energy_kJ_per_mol": 335.6, "entropy_at_298_K_J_per_mol_K": 427, "strongest_harmonic_infrared_bands_[cm⁻¹,km/mol]": [[823, 181], [1141, 726], [1209, 246], [3029, 204], [3098, 80]], "atoms_Å": "Si 0.000 0.000 0.000; C 1.445 -1.307 1.879; O 1.193 -0.985 0.527; H 1.682 -0.411 2.458; H 2.299 -1.983 1.908; H 0.588 -1.808 2.337; C 0.248 -0.805 -2.572; O 0.193 0.224 -1.608; H 0.373 -0.341 -3.551; H 1.093 -1.473 -2.386; H -0.674 -1.394 -2.581; C -0.594 2.602 0.453; O 0.165 1.447 0.743; H -0.453 2.915 -0.584; H -1.661 2.433 0.629; H -0.255 3.400 1.113"}}, {"species": "NHEt", "name": "ethylaminyl radical", "formula": "C2H6N", "smiles": "CC[NH]", "spin": "doublet", "⟨S²⟩_in_ωB97M-V": 0.754}], "run_times": ["search over shapes, conformers and spins, with the learned potential OrbMol-v2, 3 runs (9 to 25 atoms): 15 to 135 s each on 4 vCPUs (AMD EPYC, Intel Xeon).", "PBE0-D3(BJ) relaxations and vibrations, in the DFT code, 2 runs (16 to 25 atoms): 60 to 249 s each on 8 vCPUs (AMD EPYC).", "single points in four functionals, with PBE0's charges and bond orders, in the DFT code, 2 runs (16 to 25 atoms): 38 to 186 s each on 8 vCPUs (AMD EPYC).", "PBE0-D3(BJ) relaxations and vibrations, in the DFT code (9 atoms): 27 s on 4 vCPUs (AMD EPYC).", "single points in four functionals, with PBE0's charges and bond orders, in the DFT code (9 atoms): 35 s on 4 vCPUs (AMD EPYC).", "CCSD(T) in a triple-zeta basis, and MP2 in a quadruple-zeta one, in the DFT code (25 atoms): 27 s on one H200.", "CCSD(T) in a triple-zeta basis, and MP2 in a quadruple-zeta one, in the DFT code (16 atoms): 532 s on 16 vCPUs (AMD EPYC).", "CCSD(T) in a triple-zeta basis, and MP2 in a quadruple-zeta one, in the DFT code (9 atoms): 43 s on 8 vCPUs (AMD EPYC).", "PBE0-D3(BJ) single points of the two unrelaxed fragments, in the DFT code (16 atoms): 9 s on 8 vCPUs (AMD EPYC)."]}